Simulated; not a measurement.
{"formula": "LiBaAsF6", "space_group": "P312", "property": "Bader charges", "method": {"name": "r²SCAN, with Bader's analysis of the density", "program": "our DFT code", "known_error": "In our tests on over 100 crystals, our DFT code's and VASP's mean charges of an element differed by 0.01 e in the median, and by about 0.3 e at most, in perchlorates, where our DFT code's match a calculation with all the electrons."}, "notes": ["A Bader charge is not an oxidation state: in a salt it's usually smaller, and in an alloy it also counts how the atoms share the space.", "Our own script averages the atoms' charges, and gives any maximum of the density on a bond between two like atoms of a non-metal or metalloid to those atoms.", "The remaining notes are on the crystal's structure and ground state.", "The gap of a halide in r²SCAN is typically 25 to 35% too narrow, by our tests."], "values": {"mean_charges_e": {"Li": 0.92, "Ba": 1.77, "As": 2.03, "F": -0.79}, "mean_basin_volumes_Å3": {"Li": 3.0, "Ba": 26.3, "As": 11.0, "F": 16.5}}, "structure": {"cell": {"a": 5.388, "c": 5.624}, "sites": [["Li", "1a", 0, 0, 0], ["Ba", "1d", "1/3", "2/3", 0.5], ["As", "1e", "2/3", "1/3", 0], ["F", "6l", 0.3319, 0.0432, 0.7938]], "relaxed_in": "r²SCAN", "starting_structure": "a calculated one from the Alexandria database"}, "ground_state": {"method": "r²SCAN", "program": "our DFT code", "energy_above_hull_meV_per_atom": 132, "magnetic_order": "none"}, "run_times": {"this_property": ["Our DFT code, r²SCAN single point with Bader charges (9 atoms, 7×7×7 k-mesh): 6 s on 4 vCPUs (AMD EPYC)."]}}